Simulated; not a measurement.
{"formula": "Ti2Bi", "space_group": "I4/mmm", "property": "magnetic moments under pressure", "method": {"name": "r²SCAN, from cells of slightly less and more volume with the shape and atoms relaxed, at 0 K", "program": "dft", "known_error": "In our tests of r²SCAN on three strongly magnetic metals, the net moment's fall with pressure was within 12% of the measured one in two of them, but three times too small in YFe₂, and in 29 crystals whose d ln m/d ln V was 1 or more, another meta-GGA found no magnetic order in half, and typically differed by a factor of two in the rest."}, "notes": ["The values leave out spin–orbit coupling.", "The remaining notes are on the crystal's structure and ground state.", "r²SCAN can give a metal moments that are too large, or that the real one lacks, and can choose the wrong order."], "caution": "The crystal's structure or ground state is in some doubt; see the notes after the results.", "values": {"log_moment_slope_with_log_volume": 0.91, "hydrostatic_bulk_modulus_GPa": 74.4}, "structure": {"cell": {"a": 4.326, "c": 13.818}, "sites": [["Ti", "4c", 0, 0.5, 0], ["Ti", "4e", 0, 0, 0.1314], ["Bi", "4e", 0, 0, 0.3507]], "relaxed_in": "r²SCAN", "starting_structure": "a calculated one from the Materials Project"}, "ground_state": {"method": "r²SCAN", "program": "dft", "energy_above_hull_meV_per_atom": 0, "magnetic_order": "antiferromagnetic"}, "notes_on_the_results": {"notes": ["With 2% less and more volume (steps of 0.02 in ln V), and the shape and atoms relaxed, in the same magnetic order, the pressure changes by +1.56 and −1.42 GPa, which is a bulk modulus of 74.4 GPa. Each 1% of volume changes a by 0.39% and c by 0.22%.", "The integral of the spin density's size, which is 0.78 μB per atom, changes by −1.90% when squeezed and by +1.74% when stretched, so d ln m/d ln V is 0.91.", "The remaining notes are on the crystal's structure and ground state.", "Learned potentials relaxed some other structures of this formula and put them higher, and DFT didn't calculate them, so one may still be lower."]}, "run_times": {"this_property": ["r²SCAN relaxation in a fixed cell, 6 runs (12 atoms, 420 k-points, spin-polarised): from 52 s (1 step) to 3.7 min (4 steps) on 16 vCPUs, summing to 13 min."]}}